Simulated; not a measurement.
{"formula": "BaIr2P2", "space_group": "P3_221", "property": "Mössbauer parameters", "of": {"nucleus": "193Ir"}, "method": {"name": "r²SCAN", "program": "dft", "known_error": "These runs use's own PAW data, which differ from the ground state's."}, "notes": ["Spin–orbit coupling is left out, which can move the gradients at and beside Ir. In our tests it moved some heavy elements' by next to nothing, and Bi's in Bi₂Se₃ by over half.", "The remaining notes are on the crystal's structure and ground state.", "The ground state's two gaps alone don't show whether spin–orbit coupling has inverted the bands.", "With spin–orbit coupling a gap in r²SCAN is usually too narrow, unless the bands are inverted, so it needn't be nearer the real one than the gap without."], "caution": "The crystal's structure or ground state is in some doubt; see the notes after the results.", "values": {"sites": {"Ir1": {"isomer_shift_mm_per_s": -0.13, "quadrupole_splitting_mm_per_s": -2.52, "Vzz_1e21_V_per_m2": -14.9, "asymmetry": 0.77, "Vzz_axis": "at 88° to its shortest bond (to P)"}, "Ir2": {"isomer_shift_mm_per_s": 0.0, "quadrupole_splitting_mm_per_s": 2.65, "Vzz_1e21_V_per_m2": 16.0, "asymmetry": 0.68, "Vzz_axis": "at 44° to its shortest bond (to P)"}}, "mean_isomer_shift_mm_per_s": -0.07}, "structure": {"cell": {"a": 6.851, "c": 7.23}, "sites": [["Ba", "3a", 0.4052, 0, "2/3"], ["Ir", "3a", 0.8788, 0, "2/3"], ["Ir", "3b", 0.4937, 0, "1/6"], ["P", "6c", 0.1297, 0.7909, 0.0412]], "relaxed_in": "r²SCAN", "starting_structure": "a guess, made by putting other elements into another crystal's structure, and relaxing or resizing it with learned potentials"}, "ground_state": {"method": "r²SCAN", "program": "dft", "energy_above_hull_meV_per_atom": 25, "magnetic_order": "none"}, "notes_on_the_results": {"notes": ["The parameters are for atoms at rest. Velocities are for the γ ray of 73 keV. The splitting has the sign of eQVzz, for the ground level's tabulated quadrupole moment Q of +751 mb (Stone, IAEA, INDC(NDS)-0833, 2021). A site's number counts its element's sites in the structure's order.", "By Löwdin's projections in the DFT code, Ir1's d orbitals hold 8.02 electrons, and dxy + dx²−y² − (dxz + dyz)/2 − dz² is −0.11, with z along the axis of Vzz; Ir2's d orbitals hold 8.05 electrons, and dxy + dx²−y² − (dxz + dyz)/2 − dz² is −0.03, with z along the axis of Vzz. These counts move charge from anions to cations, so they compare only between sites with like neighbours, and to about 0.03 electron. A positive imbalance makes Vzz more positive, but uneven p orbitals, which aren't counted, often outweigh it.", "The isomer shift is against Ir metal, from the density at the nucleus by a straight line that is fitted to the measured shifts of 7 sites. So few sites make the known error itself unsure, and five of them are complex ions, which we calculated in salts of our own choice.", "The remaining notes are on the crystal's structure and ground state.", "The crystal lies 25 meV per atom above another structure of this formula, one from Alexandria in space group C2/c.", "In r²SCAN, a gap as narrow as this crystal's is often half the real one, or less."]}, "run_times": {"this_property": ["r²SCAN single point with electric field gradients (15 atoms, 144 k-points): 40 s on 4 vCPUs (Intel Xeon).", "r²SCAN single point (15 atoms, 144 k-points): 56 s on 4 vCPUs (Intel Xeon).", "Together these used 6.4 vCPU-minutes."]}}